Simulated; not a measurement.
{"formula": "RbNdSi(CN2)4", "space_group": "I-4", "property": "effective masses", "method": {"name": "r²SCAN without spin–orbit coupling or phonons, as the bare bands' conductivity masses, averaged over each edge's carriers at 300 K", "program": "Our DFT code and BoltzTraP2 26.3.1"}, "notes": ["A carrier's mass is the harmonic mean over directions.", "The distance to the next band is the least at one k-point, among the states within 0.1 eV of the edge.", "Real 4f levels, which are left out, can lie within the gap, and then take the place of a band edge.", "Coordinates of k are in the reciprocal axes of the conventional cell.", "The remaining notes are on the crystal's structure and ground state.", "Nd is calculated as trivalent, with its 4f electrons held in the core, so their moment and levels are left out. Its PAW file is pslibrary's, regenerated with an added f projector that was set by agreement with VASP.", "The gap in r²SCAN is usually too narrow, but the 4f levels that are left out, above all Pr's and Tb's, can really lie inside a wide gap, and make the real one narrower still."], "caution": "Some of these results are doubtful; see the notes after them.", "values": {"electron_mass_mₑ": 1.7, "electron_masses_by_direction_mₑ": {"in the ab plane": 1.3, "along c": 6.5}, "electron_density_of_states_mass_mₑ": 4.9, "effective_density_of_conduction_states_at_300_K_per_cm3": 2.7e+20, "conduction_bottom_at": "zone-boundary point k = (0.5, 0, 0.5)", "distance_to_the_next_conduction_band_eV": 0.46, "hole_mass_mₑ": 4.2, "hole_masses_by_direction_mₑ": {"in the ab plane": 3.2, "along c": 11}, "hole_density_of_states_mass_mₑ": 6.3, "effective_density_of_valence_states_at_300_K_per_cm3": 4e+20, "valence_top_at": "Γ", "distance_to_the_next_valence_band_eV": 0.17}, "structure": {"cell": {"a": 8.476, "c": 6.755}, "sites": [["Rb", "2a", 0, 0, 0], ["Nd", "2c", 0, 0.5, 0.25], ["Si", "2d", 0, 0.5, 0.75], ["C", "8g", 0.194, 0.2776, 0.6282], ["N", "8g", 0.0954, 0.6222, 0.9127], ["N", "8g", 0.1603, 0.7355, 0.3379]], "relaxed_in": "r²SCAN", "starting_structure": "a calculated one from the Open Quantum Materials Database"}, "ground_state": {"method": "r²SCAN", "program": "our DFT code", "energy_above_hull_meV_per_atom": 20, "magnetic_order_without_4f_moments": "none"}, "notes_on_the_results": {"on_the_method": {"known_error": "We have no test on bands as narrow as its holes', whose masses depend strongly on the functional, and whose real carriers often hop as small polarons."}}, "run_times": {"this_property": ["Our DFT code, r²SCAN single point with band energies, 2 runs (15 atoms, 45 k-points): 13 s (bands at 1 k-point) and 20 s (bands at 36 k-points) on 4 vCPUs (Intel Xeon).", "Our DFT code, r²SCAN single point with band energies, 4 runs (15 atoms, 45 k-points): from 16 s (bands at 246 k-points) to 50 s (bands at 320 k-points) on 16 vCPUs (Intel Xeon), summing to 2.0 min.", "BoltzTraP2, band interpolation and Boltzmann transport (15 atoms, 7 bands, 513 irreducible k-points): 8 s on 4 vCPUs (AMD EPYC).", "Together these used 36 vCPU-minutes."]}}